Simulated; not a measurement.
{"formula": "MoSeS", "space_group": "P-3m1", "property": "point defect", "of": {"defect": "Se on S's site"}, "method": {"name": "HSE06 supercell at one k-point, with the atoms held where r²SCAN+rVV10 left them after a search in PBEsol, and corrected for its size", "program": "VASP 6.6.1, with our DFT code for the band gap and the permittivities, and pydefect 0.10.1 for the correction"}, "notes": ["Charges from +2 to −2 were calculated, in a supercell of 54 atoms whose images lie 9.7 Å apart. There, at one mean-value k-point, away from Γ, VASP relaxed 15 defect structures with PBEsol, and then, with r²SCAN+rVV10, the best at each charge that the defect held. A relaxation stops, often at its first step in the second functional, once it is predicted to gain under 4 meV more in the first or 8 meV in the second, and that gain is counted. One that runs out of steps may have up to 50 meV left. The size correction (after Kumagai and Oba) uses a static permittivity of 6.3 to 15.8 by axis.", "VASP then ran HSE06 on one of the defect's structures and on the perfect cell, with the atoms held. Those are the states that were stable in r²SCAN or might become so, and the hybrid hasn't tested any other charge. The valence-band top is the perfect cell's highest level, moved by r²SCAN's step from its k-point to the true top, and the gap of 1.3 eV is HSE06's by our DFT code.", "An electron that might trap itself beside it wasn't sought. Only the nearest neighbours are listed, so longer bonds may be left out."], "caution": "The crystal's structure or ground state is in some doubt; see the notes after the results.", "structure": {"cell": {"a": 3.238, "c": 12.775}, "sites": [["Mo", "2d", "1/3", "2/3", 0.2401], ["Se", "2d", "1/3", "2/3", 0.6276], ["S", "2d", "1/3", "2/3", 0.8791]], "relaxed_in": "r²SCAN+rVV10", "starting_structure": "a calculated one from the Open Quantum Materials Database"}, "values": {"host_band_gap_eV": 1.26, "stable_charges": [0], "transition_levels": []}, "ground_state": {"method": "r²SCAN+rVV10", "program": "our DFT code", "energy_above_hull_meV_per_atom": 10, "magnetic_order": "none"}, "notes_on_the_results": {"notes": ["The defect is neutral at every Fermi level, with no level found in the gap. No positive state was found to be stable in the gap. No negative state was found to be stable in the gap.", "Counting from the valence-band top, the study from r²SCAN+rVV10's energies, in the same gap, has no level in the gap.", "At a charge of 0, it has 3 Mo at 2.53 Å, where S had 3 Mo at 2.41 Å.", "The remaining notes are on the crystal's structure and ground state.", "At its size, the gap in r²SCAN+rVV10 is typically 20 to 40% too narrow, by our tests, and can be under half the real one."], "on_the_method": {"known_error": "This sort of defect wasn't checked systematically, but donors' levels deeper than 0.1 eV were 0.3 eV from measured ones on average, and anion vacancies' 0.5 eV."}}, "run_times": {"this_property": ["Our DFT code, r²SCAN single point, 2 runs (6 atoms): 5 s (98 k-points) and 9 s (432 k-points) on 4 vCPUs.", "Our DFT code, r²SCAN single point with band energies, 3 runs (6 atoms, 225 k-points): from 5 s (bands at 21 k-points) to 13 s (bands at 179 k-points) on 4 vCPUs (AMD EPYC), summing to 26 s.", "Our DFT code, HSE06 single point with band energies (6 atoms, 225 k-points, bands at 1 k-point): 59 s on 16 vCPUs (AMD EPYC).", "Our DFT code, HSE06 single point (6 atoms, 225 k-points): 38 s on 16 vCPUs (AMD EPYC).", "Our DFT code, r²SCAN single point with band energies (6 atoms, 225 k-points, bands at 4 k-points): 6 s on 4 vCPUs (AMD EPYC).", "Our DFT code, r²SCAN DFPT Γ-point phonons, permittivity and Born charges with their ground state (6 atoms, 225 k-points, further k-points of its own for the field's response): 25 s on 16 vCPUs (AMD EPYC).", "pydefect, finite-size charge corrections, 12 runs: 2 s each on 4 vCPUs (Intel Xeon), summing to 24 s.", "Its runs, timed or not, include those on the perfect crystal, and the semilocal search for the defect's structures."]}}